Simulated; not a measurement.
{"formula": "Rh5Zn2SiB2", "space_group": "P4/mbm", "property": "relaxed structure and formation energy", "method": {"name": "r²SCAN", "program": "dft", "known_error": "On alloys and other crystals with few anions or none in our tests, it missed measured formation enthalpies by 0.05 eV per atom and volumes by 1.5% on average. Its competing phases and elements may have used any of our builds. Put on one zero, their energies agreed within 0.13 meV per atom in nine of ten, but about one magnetic run in fifty ended in another state."}, "notes": ["A learned potential took the relaxation's first steps, and DFT finished it. No distortion of lower symmetry was looked for, except any that an order of spins or orbitals brings, so the crystal may be unstable against one.", "The hull is built from a list of measured and predicted phases of these elements, in the same method. Most of those were relaxed by a learned potential and then loosely by DFT, which in a few left the potential's cell as it was.", "In our tests the cohesive energies of 22 transition metals missed by 0.4 eV per atom on average, and a compound carries its elements' errors in proportion.", "The states at the Fermi level are averaged over about 0.1 eV.", "A label such as Rh1 counts that element's sites, in the structure's order.", "Our list of phases has no other structure of this formula, so none was compared."], "structure": {"cell": {"a": 9.219, "c": 2.838}, "sites": [["Rh", "2c", 0, 0.5, 0.5], ["Rh", "8j", 0.0775, 0.2062, 0.5], ["Zn", "4g", 0.1736, 0.6736, 0], ["Si", "2a", 0, 0, 0], ["B", "4g", 0.373, 0.873, 0]], "relaxed_in": "r²SCAN", "before_relaxation": {"source": "a calculated one from the Alexandria database", "space_group": "P4/mbm", "cell": {"a": 9.315, "c": 2.856}, "sites": [["Rh", "2c", 0, 0.5, 0.5], ["Rh", "8j", 0.0776, 0.2064, 0.5], ["Zn", "4g", 0.1736, 0.6736, 0], ["Si", "2a", 0, 0, 0], ["B", "4g", 0.3733, 0.8733, 0]]}}, "values": {"formation_energy_eV_per_atom": -0.564, "energy_above_hull_meV_per_atom": 28, "cohesive_energy_eV_per_atom": 5.28, "band_gap_eV": 0.0, "states_at_fermi_level_per_eV_per_atom": 0.2, "unenhanced_sommerfeld_coefficient_mJ_per_K2_per_mol_of_atoms": 0.48, "density_g_per_cm3": 9.57, "volume_Å3_per_atom": 12.06, "magnetic_order": "none", "dimensions_of_bonding": 3, "is_polar": false, "nearest_neighbours_Å": {"Rh–B": 2.14, "Rh–Si": 2.48, "Zn–B": 2.6}, "neighbours": {"Rh1": "4 B at 2.18 Å, 4 Zn at 2.67 Å and 6 Rh (4 at 2.80 and 2 at 2.84 Å)", "Rh2": "2 B at 2.14 Å (83° apart), 2 Si at 2.48 Å, 4 Zn (2 at 2.71 and 2 at 2.93 Å) and 6 Rh at 2.80 to 2.87 Å", "Zn": "3 B (1 at 2.60 and 2 at 2.80 Å), 10 Rh (2 at 2.67, 4 at 2.71 and 4 at 2.93 Å) and 2 Zn at 2.84 Å", "Si": "8 Rh at 2.48 Å and 2 Si at 2.84 Å", "B": "6 Rh (4 at 2.14 and 2 at 2.18 Å) and 3 Zn (1 at 2.60 and 2 at 2.80 Å)"}, "shortest_distances_of_other_pairs_Å": {"Zn–Si": 3.41}, "lowest_mixture_of_other_formulas": [{"formula": "Rh3Zn2Si", "space_group": "Cmmm", "share_of_atoms": 0.6, "formation_energy_eV_per_atom": -0.696, "structure_is_from": "Alexandria"}, {"formula": "RhB", "space_group": "P6_3/mmc", "share_of_atoms": 0.4, "formation_energy_eV_per_atom": -0.435, "structure_is_from": "the Materials Project"}], "energy_above_that_mixture_meV_per_atom": 28}, "notes_on_the_results": {"notes": ["The formation energy is relative to fcc Rh, hcp Zn, diamond Si and α-rhombohedral B.", "No lower state came from starting with parallel spins.", "Its electrons could fill whole bands, but these overlap the next by at least 1.74 eV."]}, "run_times": {"relaxation_and_ground_state": ["The learned potential PET-MAD, first guess at the structure, which DFT may not use (20 atoms): 20 s on 4 vCPUs (AMD EPYC).", "r²SCAN single point, 4 runs (20 atoms): from 23 s (126 k-points, light settings) to 50 s (126 k-points, spin-polarised, light settings) on 4 vCPUs (Intel Xeon), summing to 2.4 min.", "r²SCAN single point (20 atoms, 352 k-points): 15 s on 16 vCPUs (Intel Xeon).", "r²SCAN relaxation, 2 runs (20 atoms): 19 s (352 k-points, 4 steps) and 20 s (144 k-points, 5 steps) on 16 vCPUs (Intel Xeon).", "r²SCAN single point with band energies (20 atoms, 180 k-points, bands at 120 k-points): 27 s on 16 vCPUs (Intel Xeon).", "Together these used 32 vCPU-minutes."]}}